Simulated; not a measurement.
{"formula": "BaRuO4F", "space_group": "P-1", "property": "Bader charges", "method": {"name": "r²SCAN, with Bader's analysis of the density", "program": "our DFT code", "known_error": "In our tests on over 100 crystals, our DFT code's and VASP's mean charges of an element differed by 0.01 e in the median, and by about 0.3 e at most, in perchlorates, where our DFT code's match a calculation with all the electrons."}, "notes": ["Sites are numbered by element in the order of the structure's list, and are given only where an element's atoms differ by 0.05 e or more.", "A Bader charge is not an oxidation state: in a salt it's usually smaller, and in an alloy it also counts how the atoms share the space.", "Our own script averages the atoms' charges, and gives any maximum of the density on a bond between two like atoms of a non-metal or metalloid to those atoms.", "The remaining notes are on the crystal's structure and ground state.", "r²SCAN can choose the wrong magnetic order, or give one to a crystal that really has none."], "caution": "The crystal's structure or ground state is in some doubt; see the notes after the results.", "structure": {"cell": {"a": 4.775, "b": 7.146, "c": 7.77, "alpha": 67.47, "beta": 72.45, "gamma": 89.09}, "sites": [["Ba", "2i", 0.139, 0.3549, 0.2461], ["Ru", "2i", 0.3763, 0.1466, 0.7379], ["O", "2i", 0.1098, 0.944, 0.8408], ["O", "2i", 0.2248, 0.3514, 0.6], ["O", "2i", 0.3171, 0.9177, 0.4096], ["O", "2i", 0.4975, 0.7783, 0.1119], ["F", "2i", 0.3026, 0.5779, 0.8749]], "relaxed_in": "r²SCAN", "starting_structure": "a calculated one from the Alexandria database"}, "values": {"mean_charges_e": {"Ba": 1.72, "Ru": 2.28, "O": -0.79, "F": -0.82}, "charges_of_unlike_sites_e": {"O1": -0.74, "O2": -0.85, "O3": -0.84, "O4": -0.75}, "mean_basin_volumes_Å3": {"Ba": 24.4, "Ru": 11.7, "O": 16.3, "F": 14.7}}, "ground_state": {"method": "r²SCAN", "program": "our DFT code", "energy_above_hull_meV_per_atom": 71, "magnetic_order": "antiferromagnetic", "kind_of_order_is_decided_in_this_method": false}, "notes_on_the_results": {"notes": ["The remaining notes are on the crystal's structure and ground state.", "The crystal's relaxation began in space group C2/m with 14 atoms in the primitive cell, and didn't keep that symmetry.", "The magnetic order is undecided, since the lowest states are too close to rank with confidence.", "The pattern of the opposed spins is in doubt, since the order that was lowest in rougher runs seems to lack a change of structure by which the ground state gained. The gap depends on the order: in r²SCAN and on the same k-points, another state, with a net moment of 1.0 μB per formula unit, has a gap that is 0.06 eV narrower.", "Without a U, the gap in r²SCAN of a compound with moments on an open d shell can be several times too narrow.", "The ground state leaves out spin–orbit coupling, which is strong on Ru, and can change or remove the moments, and with them the order and any gap."]}, "run_times": {"this_property": ["Our DFT code, r²SCAN single point with Bader charges (28 atoms, 80 k-points, spin-polarised): 86 s on 16 vCPUs (AMD EPYC)."]}}